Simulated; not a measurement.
{"formula": "Cs2Sc2ZrS6", "space_group": "C2/m", "property": "refractive index and optical absorption", "method": {"name": "r²SCAN+rVV10 by independent particles, moved to HSE06's gap, without excitons, local fields, phonons or spin–orbit coupling", "program": "dft", "known_error": "In our tests on 54 crystals with direct gaps over 1.2 eV, it missed the refractive index measured below the gap by 3% on average, while Abbe numbers were about a quarter too high, and absorption near the edge was often only half the measured."}, "notes": ["The onsets share the error of HSE06's gap. In our tests on 150 semiconductors to which it gave 1 to 4 eV, HSE06 missed the measured gap by 0.3 eV on average, and was up to about 1 eV too narrow in ionic ones.", "Coordinates of k are in the reciprocal axes of the conventional cell.", "The remaining notes are on the crystal's structure and ground state.", "The gap in r²SCAN+rVV10 is typically 20 to 30% too narrow, by our tests."], "caution": "Some of these results are doubtful; see the notes after them.", "values": {"refractive_index_at_long_wavelengths": 2.32, "electronic_permittivity": 5.38, "refractive_index_at_589_nm": 2.49, "refractive_index_at_589_nm_by_polarisation": {"perpendicular to the ab plane": 2.32, "along a": 2.57, "along b": 2.57}, "birefringence_at_long_wavelengths": 0.167, "birefringence_at_589_nm": 0.244, "abbe_number": null, "onset_of_direct_absorption_at_1_per_μm_eV": 3.21, "onset_above_band_gap_eV": 0.75, "onset_of_direct_absorption_at_10_per_μm_eV": 3.28, "direct_absorption_at_589_nm_per_μm": 0, "efficiency_of_an_ideal_solar_cell_0.5_μm_thick_by_direct_absorption_percent": 2.1}, "structure": {"cell": {"a": 6.508, "b": 11.279, "c": 8.428, "beta": 105.07}, "sites": [["Cs", "4g", 0, 0.167, 0], ["Sc", "4h", 0, 0.3331, 0.5], ["Zr", "2c", 0, 0, 0.5], ["S", "4i", 0.2739, 0, 0.3264], ["S", "8j", 0.2247, 0.1649, 0.6738]], "relaxed_in": "r²SCAN+rVV10", "starting_structure": "a calculated one from the Alexandria database"}, "ground_state": {"method": "r²SCAN+rVV10", "program": "dft", "energy_above_hull_meV_per_atom": 0, "magnetic_order": "none"}, "notes_on_the_results": {"notes": ["Every transition is moved up by 0.67 eV, which makes the least direct gap 3.04 eV, as in HSE06. The band gap in HSE06 is 2.47 eV, and without phonons nothing is absorbed between the two.", "The transition across r²SCAN+rVV10's least direct gap, at the zone-boundary point k = (0, 1, 0), is forbidden or nearly so: its Kane energy 2|p|²/m is under 0.01 eV. The first transition at that point whose mean Kane energy is 1 eV or more lies 0.55 eV higher.", "Some polarisation reaches 1 per μm at 3.21 eV, and at 3.30 eV all of them do, a spread of 0.09 eV. The first polarisation lies along b and the last perpendicular to the ab plane, 90° apart.", "Up to 10 eV, the mean ε₂, smoothed by 0.1 eV, has peaks of 9.1 at 3.8 eV and 7.6 at 5.9 eV.", "The mean index rises by 0.1649 from 656 to 486 nm, for an Abbe number of 9.0, which doesn't count, since with phonons the crystal would absorb some of that light across its indirect gap.", "Sunlight (AM1.5G) offers 6.6 mA/cm² above the band gap of 2.47 eV, of which a film 500 nm thick on a mirror, with no reflection at its front, absorbs 1.1 by direct transitions. With only the radiative loss of a perfect absorber with that gap, a film's efficiency would be 2.1%. With so indirect a gap a real film also absorbs with a phonon's help, as silicon does, and could be far more efficient."]}, "run_times": {"this_property": ["HSE06 single point with band energies (11 atoms, 30 k-points, bands at 5 k-points): 9 s on 16 vCPUs (AMD EPYC).", "r²SCAN+rVV10 single point with independent-particle optics (11 atoms, 75 k-points, 113 bands, k·p interpolation between the k-points): 79 s on 4 vCPUs (Intel Xeon).", "r²SCAN+rVV10 single point with independent-particle optics (11 atoms, 75 k-points, 1 k-point for the optics, 36 empty bands): 46 s on 4 vCPUs (Intel Xeon).", "Together these used 11 vCPU-minutes."]}}